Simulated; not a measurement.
{"formula": "Y5Te", "space_group": "P4/mmm", "property": "electric field gradients and quadrupole couplings", "method": {"name": "r²SCAN", "program": "dft", "known_error": "In our tests on 74 crystals, none a known magnet or with a U, 83 quadrupole couplings lay typically 10% from the measured ones, but small ones can be far off, and in four salts with nearly degenerate d orbitals Fe's Mössbauer splittings were mostly 1.6 to 3 times too large."}, "notes": ["The gradients are for atoms at rest. Vzz is the tensor's principal value of largest size. A site's number counts its element's sites in the structure's order.", "Spin–orbit coupling is left out, which can move the gradients at and beside Te. In our tests it moved some heavy elements' by next to nothing, and Bi's in Bi₂Se₃ by over half.", "The gradients are those of the magnetic state, whose order, uneven filling of the orbitals or slight distortion can give a site a gradient or an asymmetry that the structure's symmetry forbids. Where it makes a site's atoms differ, the largest is given.", "The remaining notes are on the crystal's structure and ground state.", "r²SCAN can give a metal moments that are too large, or that the real one lacks, and can choose the wrong order."], "caution": "Some of these results are doubtful; see the notes after them.", "values": {"sites": {"Y1": {"Vzz_1e21_V_per_m2": 0.78, "asymmetry": 0.0}, "Y2": {"Vzz_1e21_V_per_m2": -1.24, "asymmetry": 0.0}, "Y3": {"Vzz_1e21_V_per_m2": 6.15, "asymmetry": 0.0}, "Te": {"Vzz_1e21_V_per_m2": 18.4, "asymmetry": 0.0, "Vzz_axis": "along c"}}}, "structure": {"cell": {"a": 3.887, "c": 12.347}, "sites": [["Y", "1a", 0, 0, 0], ["Y", "2g", 0, 0, 0.3594], ["Y", "2h", 0.5, 0.5, 0.1818], ["Te", "1d", 0.5, 0.5, 0.5]], "relaxed_in": "r²SCAN", "starting_structure": "a calculated one from the Alexandria database"}, "ground_state": {"method": "r²SCAN", "program": "dft", "energy_above_hull_meV_per_atom": 109, "magnetic_order": "antiferromagnetic"}, "notes_on_the_results": {"notes": ["By Löwdin's projections, Te's p orbital along the axis of Vzz holds 1.43 electrons, and the two across it 1.54 each on average. These counts move charge from anions to cations, so they compare only between sites with like neighbours, and to about 0.03 electron. In our tests an imbalance of under 0.2 electron followed the gradient poorly.", "At Y1, Y2 and Y3, a coarser mesh of k-points may change the gradient by up to a quarter, or by 0.04 × 10²¹ V/m² where it is small."]}, "run_times": {"this_property": ["r²SCAN single point with electric field gradients, 2 runs (6 atoms, spin-polarised): 57 s (1,014 k-points) and 96 s (2,250 k-points) on 16 vCPUs (Intel Xeon).", "r²SCAN single point (6 atoms, 486 k-points, spin-polarised): 2.5 min on 4 vCPUs (Intel Xeon).", "Together these used 51 vCPU-minutes."]}}